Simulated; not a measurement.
{"what": "Modifying a surface, as before an etch: O replaced by 2 F, on bare bixbyite In₂O₃(111)", "coverage": "18 exchanges in the cell, which is 10.1 per nm², or 18 for each (1×1) cell of the unreconstructed face", "series": "The coverage changes, through 1, 3, 6, 9, 12 and 18 in the cell.", "method": "Plane-wave PAW DFT in our DFT code, with a smooth cutoff centred on 570 eV, a Γ-centred 2×2 mesh, a dipole correction, and Gaussian smearing of 0.02 eV, extrapolated to zero. Slabs and gases were relaxed in r²SCAN+rVV10. RPBE, rev-vdW-DF2 and HSE06 are single points on the r²SCAN+rVV10 structures and lattice, and of those only rev-vdW-DF2 has dispersion. The cell keeps the untreated lattice, so a modified layer can be strained. Energies have no zero-point, thermal or spin–orbit terms, and none is a barrier. Each slab's energy had a search for lower electronic states, spin-polarised ones included (a lighter one in HSE06). Each gas is the lowest of a few shapes, in each functional's own lowest spin, which needn't be the measured ground state.", "starting_surface": "In₄₈O₇₂, over 177.7 Å². The slab was cut from the bulk crystal, with 3 trilayers, of which the lowest is held. Its back is bare and relaxed.", "search": "Basin hopping with short anneals, on the learned potentials PET-MAD-XS and PET-MAD-S (1.6), which have no spin, tried 18,750 structures, with the added atoms on the surface, in its bonds and beneath it. From the lowest, 200 more were tried on another learned potential. The lowest structures at a neighbouring coverage (after a further search) were also tried here, first on a learned potential. The surface's own atoms could move, but none was added or lost beyond the exchange, which fixes only the net composition. A structure didn't count if a molecule had come off, if two like added atoms had bonded, if one lay among the held atoms, or if it stood over 6 Å above the starting top. DFT calculated 20 of them and relaxed 19, with PET-MAD-S choosing the optimiser's steps. The lowest in this cell needn't be the real surface's form, nor one that it can reach.", "known_errors": "This surface's values haven't been checked against measurements. On elemental metals, r²SCAN+rVV10 overbound 14 measured adatoms by a mean 12% of their bonds (0.41 eV), and RPBE erred by 5%. Against nine measured enthalpies of reactions among main-group gases, the bare electronic energies were off by a mean 2% (0.16 eV) in r²SCAN+rVV10, 8% in RPBE, 5% in rev-vdW-DF2 and 2% in HSE06. Against four of tungsten's fluorides, which also lack spin–orbit coupling, r²SCAN+rVV10 overbound by a mean 7% (0.9 eV). Removal energies haven't been checked against measurements, and aren't etch rates. They can jump by several eV between coverages, with how well the hole heals. Of about 1,600 whose remaining atoms another calculation also reached, a fifth were over 10% lower with the rest in its lowest known form. RPBE's removal energies can be far below the others'. In one test each on Si, TiN and HfO₂, relaxing the slabs in RPBE at its own volume raised them by 1, 5 and 19% (up to 0.65 eV), which closed under a fifth of that difference. A second search, twice as hard and from another seed, ended over 0.05 eV a cell above or below the first in 3 of 78 plain overlayers, and in 33 of 76 rebuilt layers. Those 33 differed by a median 3% of the mean reaction energy (0.04 eV), and four by over 10%. On the same structures and one k-point, VASP differed from our DFT code by a mean 0.7% in both 173 reaction energies (0.01 eV) and 100 removal energies (0.03 eV). Lower structures can still have been missed. A rebuilt layer's shift of levels depends on the structure that its search ended in, which all the methods share. In 76 such layers a second search moved it by a mean 22% (0.24 eV) in r²SCAN+rVV10, and by up to 2 eV, with a change of sign. It moved 78 plain overlayers' shifts by a mean 4%, and seven of those by 0.05 to 0.5 eV.", "lowest_structure_in_r²SCAN+rVV10": "Back bonds broken in the cell, besides those of the atoms that were exchanged: 1. Added atoms that lie beneath a neighbour: 11. New bonds among the surface's own atoms: 1 In–O.", "reaction_energies_eV (negative is downhill)": [{"reaction": "O(surface) + 2 HF(g) → 2 F(surface) + H₂O(g)", "mean_from_the_starting_surface": {"r²SCAN+rVV10": -1.56, "RPBE": -0.83, "rev-vdW-DF2": -1.18, "HSE06": -1.2}, "methods_on_its_sign": "they agree", "mean_from_12_to_18_in_the_cell": {"r²SCAN+rVV10": -1.27, "RPBE": -0.43, "rev-vdW-DF2": -0.85, "HSE06": -0.85}}, {"reaction": "O(surface) + F₂(g) → 2 F(surface) + 1/2 O₂(g)", "mean_from_the_starting_surface": {"r²SCAN+rVV10": -4.7, "RPBE": -3.87, "rev-vdW-DF2": -4.17, "HSE06": -4.4}, "methods_on_its_sign": "they agree"}], "taking_off_an_atom": {"about": "The energy to take one atom of the surface into the gas, alone or with ligands from within 5 Å. PET-MAD-S ranked up to 12 unlike atoms that have enough within that reach, mostly with only their own and the nearest others, and DFT relaxed what the easiest of those left behind. That had no further search, so each value is an upper bound on its reaction's energy in this cell. A lone atom was taken from a modified site. Bonds and moves are net changes, since a like atom can drop into the hole. Only these products were tried.", "from_this_surface": [{"leaves_as": "InF₃(g)", "its_unpaired_electrons_in_r²SCAN+rVV10": 0, "energy_eV": {"r²SCAN+rVV10": 4.16, "RPBE": 0.56, "rev-vdW-DF2": 2.86, "HSE06": 2.41}, "methods_on_the_sign": "they agree", "bonds_cut": {"In–F": 6}, "net_bonds_gained_by_the_rest": {"In–F": -1}, "its_ligands": "It had 3 of its 3 ligands already.", "atoms_tried": 12, "largest_move_of_the_rest_Å": 1.66}]}, "the_modified_layer": {"about": "All in r²SCAN+rVV10, as means over each group. For the surface's own atoms, two numbers are the values before and after the modification. Bonds are judged by distance. A back bond joins two of the starting surface's atoms, other than H and terminal groups, and counts as broken once it's 25% longer or another atom has gone into it. ICOHP (more negative for a stronger covalent bond, and not a bond energy) and the bond order ICOBI come from our DFT code's own, still provisional projection, and compare only between bonds of the same elements. Bader's charges are left out where their basins are in doubt. Löwdin's depend on the projection, and show only trends.", "added_atoms": [{"atoms": "12 F, bonded to 3 In", "height_over_those_Å": 0.61, "Bader_charge_e": -0.77, "Löwdin_charge_e": -0.47, "F–In": {"length_Å": 2.247, "range_Å": [2.1, 2.5], "ICOHP_eV": -2.59, "ICOBI": 0.24}}, {"atoms": "12 F, bonded to 2 In", "height_over_those_Å": 0.83, "Bader_charge_e": -0.75, "Löwdin_charge_e": -0.49, "F–In": {"length_Å": 2.13, "range_Å": [2.04, 2.33], "ICOHP_eV": -3.51, "ICOBI": 0.34}}, {"atoms": "5 F, bonded to 2 In, with at least one of those over 0.6 Å above it", "height_over_those_Å": -0.59, "Bader_charge_e": -0.78, "Löwdin_charge_e": -0.49, "F–In": {"length_Å": 2.144, "range_Å": [2.06, 2.19], "ICOHP_eV": -3.17, "ICOBI": 0.29}}, {"atoms": "4 F, bonded to 3 In, with at least one of those over 0.6 Å above it", "height_over_those_Å": -0.11, "Bader_charge_e": -0.79, "Löwdin_charge_e": -0.49, "F–In": {"length_Å": 2.266, "range_Å": [2.14, 2.46], "ICOHP_eV": -2.42, "ICOBI": 0.22}}, {"atoms": "2 F, bonded to 4 In, with at least one of those over 0.6 Å above it", "height_over_those_Å": -0.18, "Bader_charge_e": -0.8, "Löwdin_charge_e": -0.47, "F–In": {"length_Å": 2.313, "range_Å": [2.11, 2.44], "ICOHP_eV": -2.04, "ICOBI": 0.18}}, {"atoms": "1 F, bonded to 1 In", "height_over_those_Å": 1.87, "Bader_charge_e": -0.68, "Löwdin_charge_e": -0.51, "F–In": {"length_Å": 1.923, "ICOHP_eV": -6.06, "ICOBI": 0.68}}], "lowest_and_highest_added_atom_over_the_starting_top_Å": [-4.46, 1.58], "mean_distance_to_the_nearest_like_added_atom_Å": {"F": 2.53}, "the_surface's_atoms": [{"atoms": "4 In, bonded to 1 F of the added atoms", "rise_Å": 0.06, "Bader_charge_e": [1.95, 2.0], "change_of_Löwdin_charge_e": 0.05, "back_bonds_an_atom": {"before": 6.0, "kept": 5.0, "lost_in_the_exchange": 1.0}, "kept_back_bonds": {"to": "O", "length_Å": [2.203, 2.189], "ICOHP_eV": [-3.39, -3.53], "ICOBI": [0.4, 0.413]}}, {"atoms": "6 In, bonded to 2 F of the added atoms", "rise_Å": 0.08, "Bader_charge_e": [1.93, 2.02], "change_of_Löwdin_charge_e": 0.08, "back_bonds_an_atom": {"before": 5.7, "kept": 4.3, "lost_in_the_exchange": 1.3}, "kept_back_bonds": {"to": "O", "length_Å": [2.182, 2.179], "ICOHP_eV": [-3.55, -3.57], "ICOBI": [0.427, 0.421]}}, {"atoms": "5 In, bonded to 3 F of the added atoms", "rise_Å": 0.1, "Bader_charge_e": [1.92, 2.06], "change_of_Löwdin_charge_e": 0.12, "back_bonds_an_atom": {"before": 5.4, "kept": 3.2, "broken": 0.2, "lost_in_the_exchange": 2.0, "new": {"O": 0.2}}, "kept_back_bonds": {"to": "O", "length_Å": [2.213, 2.147], "ICOHP_eV": [-3.36, -3.79], "ICOBI": [0.409, 0.443]}}, {"atoms": "5 In, bonded to 4 F of the added atoms", "rise_Å": 0.14, "Bader_charge_e": [1.92, 2.08], "change_of_Löwdin_charge_e": 0.14, "back_bonds_an_atom": {"before": 5.4, "kept": 3.0, "lost_in_the_exchange": 2.4}, "kept_back_bonds": {"to": "O", "length_Å": [2.205, 2.158], "ICOHP_eV": [-3.41, -3.73], "ICOBI": [0.423, 0.438]}}, {"atoms": "3 In, bonded to 5 F of the added atoms", "rise_Å": 0.37, "Bader_charge_e": [1.91, 2.14], "change_of_Löwdin_charge_e": 0.19, "back_bonds_an_atom": {"before": 5.3, "kept": 2.0, "lost_in_the_exchange": 3.3}, "kept_back_bonds": {"to": "O", "length_Å": [2.186, 2.157], "ICOHP_eV": [-3.62, -3.68], "ICOBI": [0.445, 0.427]}}, {"atoms": "3 In, bonded to 6 F of the added atoms", "rise_Å": 0.31, "Bader_charge_e": [1.91, 2.18], "change_of_Löwdin_charge_e": 0.24, "back_bonds_an_atom": {"before": 5.3, "kept": 1.0, "lost_in_the_exchange": 4.3}, "kept_back_bonds": {"to": "O", "length_Å": [2.232, 2.132], "ICOHP_eV": [-3.2, -3.78], "ICOBI": [0.391, 0.436]}}, {"atoms": "1 In, bonded to 7 F of the added atoms", "rise_Å": 0.49, "Bader_charge_e": [1.94, 2.18], "change_of_Löwdin_charge_e": 0.25, "back_bonds_an_atom": {"before": 6.0, "kept": 0.0, "lost_in_the_exchange": 6.0}}], "broken_back_bonds_in_the_cell": 1}, "levels_eV": {"about": "The edges are the highest filled and lowest empty levels on the mesh, from the vacuum over the top face. The whole slab's are often states of its untreated back, so the upper half's take only levels with a third or more of their weight above about the starting slab's middle, and can jump by 1 eV or more as a level crosses that share. They are a thin slab's, which may be surface states, and aren't the bulk's ionisation energy or electron affinity.", "edges": {"r²SCAN+rVV10": {"before": {"whole_slab": [-6.5, -5.09], "upper_half": [-6.5, -5.09]}, "after": {"whole_slab": [-7.89, -6.25], "upper_half": [-8.45, -6.25]}}, "HSE06": {"before": {"whole_slab": [-7.18, -4.8], "upper_half": [-7.18, -4.8]}, "after": {"whole_slab": [-8.68, -6.03], "upper_half": [-9.21, -5.29]}}}, "rise_of_the_vacuum_level_over_the_held_atoms'_potential": {"r²SCAN+rVV10": 1.3, "RPBE": 1.31, "rev-vdW-DF2": 1.28, "HSE06": 1.41}}, "other_structures": {"others_that_r²SCAN+rVV10_relaxed_to_within_0.01_to_0.2_eV_a_cell": 5, "some_with_other_sites_or_bonds (which needn't be the next lowest)": [{"r²SCAN+rVV10_energy_above_this_one_eV_a_cell": 0.02, "added_atoms": "12 F bonded to 3 In; 10 F bonded to 2 In; 6 F bonded to 2 In, with at least one of those over 0.6 Å above it; 4 F bonded to 3 In, with at least one of those over 0.6 Å above it; 3 F bonded to 4 In, with at least one of those over 0.6 Å above it; 1 F bonded to 1 In. Broken bonds of the surface's own: 1. New ones: 1."}]}, "structure": {"about": "Relaxed in r²SCAN+rVV10, in Cartesian Å, and without its 9 deepest atoms.", "cell": [[14.324, 0.0, 0.0], [-7.162, 12.405, 0.0], [0.0, 0.0, 27.0]], "added": ["F 7.12 12.25 11.52", "F 9.75 1.60 10.73", "F 8.11 7.41 10.70", "F 3.61 3.30 10.65", "F 2.51 7.76 10.59", "F 1.65 11.07 10.30", "F -4.69 10.82 10.28", "F 0.07 2.59 10.26", "F 1.53 5.32 10.22", "F 7.01 1.56 10.21", "F 4.47 10.86 10.15", "F -0.15 8.35 10.15", "F -3.38 8.29 10.13", "F 7.13 9.95 10.10", "F 2.12 1.14 9.98", "F 5.06 5.70 9.91", "F 12.33 1.16 9.88", "F 9.44 4.96 9.76", "F 4.65 1.46 9.03", "F 6.16 7.68 8.90", "F 10.79 2.98 8.77", "F 3.77 8.51 8.74", "F 6.09 11.52 8.18", "F -5.72 12.04 8.12", "F -3.89 9.89 8.07", "F 3.06 10.74 8.07", "F -0.45 1.50 7.94", "F 7.76 9.47 7.68", "F 2.19 2.17 7.60", "F 11.24 0.59 7.44", "F 6.67 0.67 7.34", "F -1.86 9.65 6.70", "F -0.47 5.93 6.35", "F 2.26 9.06 6.29", "F -0.01 8.24 6.13", "F -1.23 11.71 5.49"], "others": ["In 0.06 0.28 9.65", "O -1.82 5.11 9.65", "O -1.91 11.27 9.57", "In 8.93 9.00 9.53", "O 7.07 4.07 9.48", "In 10.55 0.11 9.45", "In 1.89 3.30 9.40", "In 8.70 2.80 9.27", "In 1.73 9.15 9.23", "In -0.04 12.16 9.22", "In 5.14 3.49 9.18", "In 7.48 6.06 9.17", "In 3.30 6.39 9.03", "In -1.72 9.33 9.00", "In -0.14 6.14 8.99", "In -3.71 12.17 8.94", "In -3.40 6.22 8.90", "In -1.49 3.20 8.82", "In 5.55 9.63 8.76", "O 8.85 0.77 8.44", "O 9.17 7.26 8.35", "O 3.36 4.40 8.33", "O 0.25 10.23 8.20", "O 1.47 7.19 8.19", "O -1.75 7.45 8.19", "O 0.35 4.18 8.14", "O 8.80 3.25 7.09", "O 7.09 6.01 7.04", "O 5.47 3.18 7.03", "O -3.41 12.36 6.77", "O 3.80 6.52 6.76", "O 10.85 5.84 6.73", "O 5.23 9.25 6.63", "O -1.88 3.33 6.60", "In 8.77 1.22 6.33", "In 8.94 6.94 6.22", "In 3.80 4.30 6.22", "In 1.77 6.94 6.09", "In 0.29 10.34 6.09", "In -2.07 7.38 6.08", "In 0.12 3.94 6.02", "In 7.13 4.11 6.00", "In 3.67 10.59 5.98", "In 2.03 0.88 5.93", "In -3.67 10.41 5.93", "In 12.53 1.35 5.90", "In 5.59 7.13 5.85", "In 10.51 3.97 5.82", "In 5.29 1.31 5.81", "In 6.92 10.18 5.80", "O 1.89 11.68 5.54", "O -5.63 11.20 5.48", "O 0.29 1.88 5.45", "O 5.40 11.73 5.45", "O -3.92 8.33 5.44", "O 1.93 4.88 5.41", "O 7.46 8.15 5.23", "O 3.48 2.38 5.22", "O 10.48 1.86 5.21", "O 7.21 2.11 5.03", "O 8.80 5.13 4.97", "O 5.45 5.07 4.96", "O -1.63 7.36 4.07", "O 0.03 10.13 4.07", "O 1.60 7.31 4.07", "O -3.33 10.58 3.85", "O 3.67 9.99 3.85", "O -0.35 4.23 3.85", "O 11.08 4.04 3.60", "O 5.28 7.58 3.59", "O 5.12 0.78 3.59", "O 6.80 10.41 3.37", "O 1.90 0.68 3.37", "O 12.78 1.31 3.37", "In -5.40 11.01 3.33", "In 5.07 11.57 3.33", "In 0.33 2.23 3.33", "In 7.27 8.18 3.10", "In 3.60 2.20 3.10", "In 10.61 2.02 3.10", "In -3.33 8.43 3.09", "In 1.80 11.07 3.09", "In 1.52 5.31 3.09", "In -1.80 5.54 2.97", "In -1.46 11.19 2.97", "In 3.26 8.07 2.97", "In 5.36 5.40 2.86", "In 9.15 5.06 2.86", "In 6.97 1.94 2.86", "In 0.00 8.27 2.78", "O 9.04 9.08 2.51", "O 10.50 0.03 2.51", "O 1.93 3.29 2.51"]}, "run_times": ["r²SCAN+rVV10 relaxation of the starting surface in our DFT code, with other functionals' single points (120 atoms): 1,735 s on 16 vCPUs (Intel Xeon).", "r²SCAN+rVV10 relaxations of a gas in our DFT code, with other functionals' single points, 5 runs (2 to 4 atoms): 143 to 1,851 s each on 8 vCPUs (AMD EPYC, Intel Xeon).", "relaxations with the treatment undone, on the learned potential PET-MAD-S (1.6): 149 s on 16 vCPUs (Intel Xeon Platinum 8488C).", "HSE06 single points in our DFT code, from r²SCAN+rVV10's states (120 atoms): 53 s on one H200.", "basin hopping on the learned potentials PET-MAD-XS and PET-MAD-S (1.6), 3 runs (138 atoms): 4,942 to 11,660 s each on 16 vCPUs (AMD EPYC, Intel Xeon).", "random changes to structures, with no calculation: 10 s on 4 vCPUs (Intel Xeon).", "relaxations with a learned potential, and not DFT, 2 runs (138 atoms): 5 to 38 s each on one shared H100.", "r²SCAN+rVV10 relaxations of a coverage's candidates in our DFT code, with other functionals' single points (138 atoms): 3,866 s on 16 vCPUs (AMD EPYC).", "r²SCAN+rVV10 relaxations of the surfaces that products leave behind, in our DFT code, with other functionals' single points (134 atoms): 2,378 s on 16 vCPUs (Intel Xeon).", "HSE06 single points in our DFT code, from r²SCAN+rVV10's states (138 atoms): 4,092 s on 32 vCPUs (Intel Xeon)."]}